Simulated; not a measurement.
{"property": "adsorption energy", "adsorbate": "CF4", "adsorbate_name": "carbon tetrafluoride", "adsorbate_formula": "CF4", "surface": "W(110), with half a layer of O in threefold hollows (2×1)", "series": ["Adsorption of the fluoromethanes on W(110), with half a layer of O in threefold hollows (2×1), changing the number of F", "Adsorption of the fluorocarbons on W(110), with half a layer of O in threefold hollows (2×1), changing the carbon frame", "Adsorption of compounds of C on W(110), with half a layer of O in threefold hollows (2×1), changing the ligands", "Adsorption of the compounds MF4 on W(110), with half a layer of O in threefold hollows (2×1), changing the central atom M", "Adsorption of CF4 on metals with adsorbed O, changing the metal, with its usual cover of O"], "definition": "The energy of the slab with one adsorbate, less those of the relaxed clean slab and the free adsorbate, so that a negative one means binding. It has no zero-point, thermal or spin–orbit term.", "method": "Plane-wave PAW DFT, with a dipole correction and Gaussian smearing of 0.2 eV, extrapolated to none. r²SCAN+rVV10 relaxed the slabs at a cutoff of 570 eV with a Γ-centred 3×3 mesh. rev-vdW-DF2 and vdW-DF2 each relaxed the lowest structure and its references again, with no search of its own (so a looser form may be lower in it) and with the slab scaled to its own lattice, at 510 eV (570 for vdW-DF2). The free adsorbate is in a box, at Γ with 0.01 eV of smearing. The DFT code's cutoffs are the middle of a smooth edge, and its single points have its search for lower electronic states. The slab's runs have no spin.", "slab": "The slab was cut from the bulk crystal, with 4 atomic layers. The lowest 2 are held at the bulk's places. Its cell has 64 W and 8 O, and one adsorbate on one side, which is 0.88 per nm².", "search": "The learned potential PET-MAD with D3 and another learned potential proposed poses from 208 starts and 48 further moves. DFT took a few steps in 10 trials, and went on to relax 4. The search was for the whole molecule, and didn't look for its reactions, whose products may lie much lower. Starts were put in contact, so a barrier may lie between the gas and a structure here.", "known_errors": "This sort of face wasn't checked against measurements. On others r²SCAN+rVV10 mostly bound small adsorbates too strongly, with mean errors of 23% for atoms, radicals and CO on bare metals, 31% for other molecules there and 41% on bare conducting compounds. Against the RPA on its own structures, on Cu, Ru, Mo and TiN, r²SCAN+rVV10 bound molecules more strongly by 0.42 eV on average (44%, in 38 cases), and atoms and radicals by 0.45 eV (12%, in 17). rev-vdW-DF2 did so by 21% and 13%. In 70 random cases, two searches that were at least as thorough as this one differed by over 0.05 eV in five (by up to 1.2 eV, or about 50%), and in a sixth only one of them found a minimum with the molecule whole. So a lower structure is missed in a few per cent or more. In 25 cases, 1.3 to 2 times the area moved the energy by 0.02 eV on average (1%), and 0.19 at most. On ten metallic faces two more held layers moved CO's and O's energies by 0.06 eV on average (2%), and by 0.13 at most.", "adsorption_energy_eV": {"r²SCAN+rVV10": -0.26, "rev-vdW-DF2": -0.17, "vdW-DF2": -0.2}, "agreement": "The 3 functionals agree on the sign. They span 0.09 eV, or 35% of r²SCAN+rVV10's value.", "in_r²SCAN+rVV10": {"geometry": {"about": "A bond here is a distance within 0.4 Å of the sum of two covalent radii, or 0.3 Å with H.", "binding": "No atom of it is within bonding distance of the surface, and it has no ordinary hydrogen bond.", "pair_that_comes_nearest_to_a_bond_ang": {"adsorbate F to surface W": 3.43}, "height_of_its_lowest_F_over_the_outermost_O_ang": 2.16, "its_most_changed_bonds_free_and_adsorbed_ang": {"C–F": [[1.324, 1.33], [1.324, 1.319], [1.324, 1.327], [1.324, 1.322]]}, "largest_move_in_the_slab_but_for_H_ang": {"W": 0.0}, "shortest_distance_to_its_periodic_images_ang": 8.82}, "parts_of_the_energy_eV": {"straining_the_slab": 0.0, "straining_the_adsorbate": 0.0, "joining_the_two_in_those_shapes": -0.26}, "rVV10's_term_within_the_whole_eV": -0.19, "bader_charges_e": {"net_on_the_adsorbate's_atoms": -0.02}, "dipole_of_the_free_adsorbate_debye": 0.0, "work_function_clean_and_covered_eV": [5.13, 5.04], "d_band_centre_of_the_clean_site_from_the_fermi_level_eV": {"W": -0.11}, "vibrations": {"about": "Harmonic and unscaled. The slab is fixed. Modes against the surface are rough, and those under 100 cm⁻¹ aren't listed.", "free_per_cm": [1242, 1238, 1238, 901, 623, 623, 623, 429, 429], "adsorbed_per_cm": [1245, 1233, 1204, 898, 621, 621, 619, 430, 429], "change_of_zero_point_energy_on_adsorption_eV": 0.01}, "structure": {"about": "In Å, from the slab's nearest atom, with z along the outward normal.", "cell_ang": [[10.951, 0.0, 0.0], [-3.65, 10.325, 0.0], [0.0, 0.0, 25.0]], "adsorbate": ["C 1.28 0.48 2.88", "F 1.88 -0.53 2.28", "F -0.01 0.23 3.00", "F 1.82 0.66 4.08", "F 1.46 1.59 2.16"], "nearest_atoms_of_the_slab": ["O 0.00 0.00 0.00", "O 0.91 -2.58 0.00", "O -0.91 2.58 0.00", "W 0.51 1.65 -1.14", "W 1.42 -0.93 -1.14", "W 3.13 1.76 -1.19", "O 4.56 2.58 0.00", "W 4.04 -0.82 -1.19", "O 5.47 0.00 0.00", "W 2.22 4.34 -1.19"]}}, "as_the_other_functionals_relaxed_it": {"rev-vdW-DF2": {"lattice_longer_by_percent": 0.3, "distance_from_its_F_to_W_ang": 3.62}, "vdW-DF2": {"lattice_longer_by_percent": 2.7, "distance_from_its_F_to_W_ang": 3.62}}, "orbital_levels_from_the_vacuum_eV": {"about": "An empty level within 1.2 eV of the vacuum is left out.", "r²SCAN+rVV10": {"free_adsorbate": {"highest_filled": -10.92}}}, "runs_below": "They are those on the slab with its adsorbate, and any that ran out of memory. The references' had like inputs, and are left out with their warnings. The first steps were stopped after six on purpose, which the DFT code can call a failure.", "run_times": ["relaxations with a learned potential, and not DFT (77 atoms): 11 s on one shared H100.", "search for poses with the learned potential PET-MAD-S 1.6.0 and D3 (77 atoms): 832 s on 16 vCPUs (AMD EPYC).", "r²SCAN+rVV10 first steps from several poses in the DFT code, 3 runs (77 atoms): 864 to 2,565 s each on 8 vCPUs (AMD EPYC).", "r²SCAN+rVV10 relaxation, 4 runs (77 atoms): 195 to 341 s each on 8 vCPUs (Intel Xeon).", "r²SCAN+rVV10 forces at displaced structures, for vibrations, in the DFT code (77 atoms): 3,466 s on 8 vCPUs (AMD EPYC).", "run in the DFT code that needed more memory, 2 runs: 485 to 1,142 s each on 8 vCPUs (AMD EPYC, Intel Xeon).", "r²SCAN+rVV10 single point (77 atoms): 200 s on 16 vCPUs (AMD EPYC).", "r²SCAN+rVV10 single point, 3 runs (77 atoms): 334 to 885 s each on 8 vCPUs (AMD EPYC, Intel Xeon).", "rev-vdW-DF2 relaxation (77 atoms): 612 s on 8 vCPUs (Intel Xeon).", "rev-vdW-DF2 single point (77 atoms): 316 s on 8 vCPUs (Intel Xeon).", "vdW-DF2 relaxation (77 atoms): 1,529 s on 8 vCPUs (Intel Xeon).", "vdW-DF2 single point (77 atoms): 325 s on 8 vCPUs (Intel Xeon)."]}